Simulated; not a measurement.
{"material": "amorphous Sn₇₁Mg₂₂Ga₇ oxide", "nominal_atomic_percent": {"Ga": 2.55, "Mg": 8.01, "O": 63.57, "Sn": 25.87}, "how_its_cells_were_made": "The learned potential PET-MAD-S 1.6 cooled 6 melts of about 99 atoms (starting temperature 3400 to 3700 K) at 75 to 82 K/ps, with its pressure corrected to DFT's, to 45% of their starting temperature, and then to 300 K in a few ps. VASP, in r²SCAN+rVV10 without spin, then relaxed each glass's atoms and volume at 0 K. Springs kept the hot anions from pairing. So fast a quench leaves more disorder than a real glass has, and the composition may really crystallise or unmix.", "cells": 6, "density": {"method": "The volume that VASP's r²SCAN+rVV10 gave after the learned potential's quench.", "known_error": "It was 4% from the measured density (root mean square) in 45 oxide glasses and dense films.", "g_per_cm3": 6.02}, "thermal_conductivity": {"method": "Calculated by the harmonic theory of Allen and Feldman, in r²SCAN+rVV10 without spin, by our plane-wave PAW DFT code. That relaxed each cell's atoms again at its volume, to 0.003 eV/Å, and found its force constants by perturbation theory, at 500 eV and Γ. They were interpolated to 4×4×4 wavevectors, with the long-ranged forces of the Born charges. A mode's diffusivity sums its couplings to the others by the heat flux, and we gave that sum's delta function a Gaussian's standard deviation of 1.1 to 1.2 meV, which is four spacings of the lower half of the modes. The modes have Bose–Einstein statistics, and the structure is frozen at every temperature. Anharmonicity, the long free paths of sound waves, any electrons' heat and a film's interfaces are left out.", "known_error": "It usually reads low, and it failed its check on films. For about 55 bulk oxide glasses at room temperature, it gave a median 0.8 of the measured value, and 0.65 to 1.1 for eight in ten. About a quarter of those were measured as diffusivities, which we multiplied by our own heat capacities. For 19 oxide and nitride films the median was 0.8 too, but that range was 0.5 to 1.6, and it predicted the changes between one laboratory's films no better than assuming none. In–Zn and In–Ga–Zn oxides read 0.45 to 0.75, and no oxide of Hf or Zr could be checked. Other temperatures are nearly unchecked, and the cold values can be much lower still, as Si₃N₄'s was at 100 K.", "numerical_tests": "In tests on three to fourteen oxide cells each, other k-points, a higher cutoff or HSE06 moved the value at 300 K by under 2%. Twice the atoms moved Al₂O₃'s by 2%, and SiO₂'s by −1 ± 8%. VASP's force constants, with our own sum, agreed within 3% in two cells.", "cautions": ["Some of these results are doubtful; see the notes after them."], "at_300_k_w_per_m_k": 0.854, "its_standard_error_over_the_cells": 0.02, "by_cell_at_300_k_w_per_m_k": {"1": 0.822, "2": 0.818, "3": 0.854, "4": 0.923, "5": 0.818, "6": 0.891}, "thermal_diffusivity_at_300_k_mm2_per_s": 0.338, "by_temperature_w_per_m_k": {"100 K": 0.438, "150 K": 0.6, "200 K": 0.716, "250 K": 0.797, "300 K": 0.854, "400 K": 0.925, "500 K": 0.963, "600 K": 0.986}, "notes_on_the_results": {"cautions": ["In cell 3, the Bragg reflections are near or over our limit for a glass, so there may be some crystalline order."]}}, "minimum_thermal_conductivity": {"method": "Cahill and Pohl's formula, for comparison, with the speeds of sound from Voigt's averages of VASP's r²SCAN+rVV10 elastic constants. For those a learned potential proposed how the ions follow a strain.", "known_error": "For about 75 oxides and nitrides, the value at 300 K was a median 1.0 times the measured one, and 0.7 to 1.6 for eight in ten. Such cells' Young's moduli average about a fifth under the measured ones, so the speeds are probably a tenth low.", "longitudinal_and_transverse_speeds_km_per_s": [5.61, 2.97], "at_300_k_w_per_m_k": 1.0, "at_high_temperature_w_per_m_k": 1.2}, "thermodynamics": {"method": "Our harmonic sums over the same r²SCAN+rVV10 modes of our DFT code, at constant volume.", "known_error": "They weren't checked against measurements. They leave out anharmonicity, expansion, the glass transition and the configurational entropy.", "heat_capacity_j_per_g_k": {"100 K": 0.166, "150 K": 0.256, "200 K": 0.327, "250 K": 0.38, "300 K": 0.419, "400 K": 0.469, "500 K": 0.497, "600 K": 0.514}, "vibrational_entropy_at_300_k_j_per_k_and_mole_of_atoms": 19.0, "zero_point_energy_mev_per_atom": 69.4}, "vibrations": {"method": "Our sums over the same harmonic r²SCAN+rVV10 modes and Allen–Feldman diffusivities of our DFT code, with the cells pooled. A participation ratio is 1 where all atoms share a mode's energy equally.", "known_error": "They weren't checked against measurements. In four cells of various glasses, VASP's wavenumbers agreed within about 5 cm⁻¹ (root mean square). So small a cell describes the lowest band poorly, and overstates a localised mode's participation ratio.", "columns": ["per cent of the modes", "their mean diffusivity in mm²/s", "per cent of the conductivity at 300 K", "their mean participation ratio at Γ", "per cent of the infrared intensity at Γ, by the Born charges of every cell"], "by_wavenumber_per_cm": {"0 to 50": [1.0, 1.245, 5.0, 0.16, 0.1], "50 to 100": [6.2, 0.578, 14.0, 0.25, 1.1], "100 to 150": [9.2, 0.452, 15.9, 0.3, 2.0], "150 to 200": [9.5, 0.395, 14.0, 0.37, 4.0], "200 to 250": [8.9, 0.342, 10.9, 0.4, 6.5], "250 to 300": [8.2, 0.297, 8.3, 0.39, 8.5], "300 to 350": [7.2, 0.252, 5.9, 0.35, 8.8], "350 to 400": [7.0, 0.237, 5.0, 0.32, 10.1], "400 to 450": [6.5, 0.237, 4.4, 0.32, 10.3], "450 to 500": [6.5, 0.252, 4.2, 0.29, 12.5], "500 to 550": [6.2, 0.268, 4.0, 0.28, 10.6], "550 to 600": [5.8, 0.241, 3.1, 0.24, 7.7], "600 to 650": [5.0, 0.243, 2.4, 0.23, 6.8], "650 to 700": [4.5, 0.209, 1.7, 0.18, 5.0], "700 to 750": [4.4, 0.146, 1.0, 0.13, 3.5], "750 to 800": [2.5, 0.087, 0.3, 0.07, 1.7], "800 to 850": [1.0, 0.016, 0.0, 0.03, 0.8], "850 to 900": [0.2, 0.022, 0.0, 0.01, 0.4]}}, "dielectric_response": {"method": "Perturbation theory in r²SCAN+rVV10 by our DFT code, on a shifted 2×2×2 mesh, with the ions' part from the harmonic modes at Γ. One soft mode can dominate that part in a cell, so these are medians over every cell.", "known_error": "These weren't themselves checked against measurements. In 356 oxide cells both constants were a median 2% above those of a method in VASP, whose static constant erred by about 25% against measured oxides. That one was 1.6 to 1.8 times too high for five of nine films with much La or Zr, and only 0.4 to 0.6 of the four highest measured constants, those of Nb₂O₅, SrTa₂O₆, LaLuO₃ and a bismuth borate.", "electronic_dielectric_constant": 4.02, "static_dielectric_constant": 14.4, "mean_born_charges_e": {"Ga": 2.97, "Mg": 2.17, "O": -2.04, "Sn": 4.05}}, "run_times": ["r²SCAN+rVV10 relaxation, perturbation theory with a field and Allen–Feldman sums in our DFT code, 6 runs (99 to 101 atoms): 649 to 817 s each on 16 vCPUs (AMD EPYC)."]}